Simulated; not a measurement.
{"formula": "Sn3Se2S2", "space_group": "C2/m", "property": "Bader charges", "method": {"name": "r²SCAN+rVV10, with Bader's analysis of the density", "program": "our DFT code", "known_error": "In our tests on over 100 crystals, our DFT code's and VASP's mean charges of an element differed by 0.01 e in the median, and by about 0.3 e at most, in perchlorates, where our DFT code's match a calculation with all the electrons."}, "notes": ["Sites are numbered by element in the order of the structure's list, and are given only where an element's atoms differ by 0.05 e or more.", "A Bader charge is not an oxidation state: in a salt it's usually smaller, and in an alloy it also counts how the atoms share the space.", "Our own script averages the atoms' charges, and gives any maximum of the density on a bond between two like atoms of a non-metal or metalloid to those atoms.", "The values leave out spin–orbit coupling."], "caution": "The crystal's structure or ground state is in some doubt; see the notes after the results.", "values": {"mean_charges_e": {"Sn": 1.15, "Se": -0.79, "S": -0.94}, "charges_of_unlike_sites_e": {"Sn1": 1.56, "Sn2": 0.95}, "mean_basin_volumes_Å3": {"Sn": 24.7, "Se": 32.9, "S": 25.8}}, "structure": {"cell": {"a": 12.36, "b": 3.861, "c": 9.126, "beta": 116.39}, "sites": [["Sn", "2a", 0, 0, 0], ["Sn", "4i", 0.206, 0, 0.7266], ["Se", "4i", 0.1508, 0, 0.3156], ["S", "4i", 0.3713, 0, 0.0372]], "relaxed_in": "r²SCAN+rVV10", "starting_structure": "a calculated one from the Alexandria database"}, "ground_state": {"method": "r²SCAN+rVV10", "program": "our DFT code", "energy_above_hull_meV_per_atom": 44, "magnetic_order": "none"}, "notes_on_the_results": {"notes": ["The remaining notes are on the crystal's structure and ground state.", "The crystal's relaxation began in space group P-1 with 7 atoms in the primitive cell, and ended within 0.03 Å of the higher symmetry of space group C2/m.", "At its size, the gap in r²SCAN+rVV10 is typically 20 to 40% too narrow, by our tests, and can be under half the real one."]}, "run_times": {"this_property": ["Our DFT code, r²SCAN+rVV10 single point with Bader charges (7 atoms, 240 k-points): 11 s on 16 vCPUs (AMD EPYC)."]}}